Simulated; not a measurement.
{"conductor": "TiN (rock salt)", "boundary": "Σ3 (441)/(225)[1-10] asymmetric tilt boundary", "disorientation_deg": 60.0, "series": ["The resistance of grain boundaries in TiN (rock salt): the misorientation of the (111) twin, on other planes through [1-10]", "The resistance of the Σ3 (441)/(225)[1-10] asymmetric tilt boundary in cubic conductors"], "method": "Landauer transmission at zero bias between two semi-infinite perfect crystals, from plane-wave PAW DFT in our DFT code, in r²SCAN, PBEsol and LAK (the meta-GGA of Lebeda, Aschebrock and Kümmel), all on one structure. The junction's potential comes from a slab of 272 atoms, with about 15 Å or more of each crystal, k-points that span 57 Å or more, Fermi–Dirac occupations at 300 K and no search for lower electronic states. Each crystal's potential comes from a bulk run of its own. The plane waves fade out smoothly around 510 eV in r²SCAN, 480 eV in PBEsol and 570 eV in LAK. The conductance per area, G, is averaged over the electrons' energies at 300 K, with the atoms at rest, and is summed over 185 inequivalent k-points in r²SCAN, which the program refined. With G₁ and G₂ the perfect crystals' ballistic conductances, the specific resistance is 1/G − (1/G₁ + 1/G₂)/2, a formula that takes the arriving electrons' directions to be randomised. 1 fΩ m² is 10⁻¹⁵ Ω m². In r²SCAN, PBEsol and LAK we left out the program's second self-consistent run, at 300 K and on refined k-points.", "structure_found_by": "The clean boundary is flat, ordered and at 0 K. 1,478 trials on interatomic potentials, ranked by the learned potential PET-MAD, proposed its forms, at the crystal's own composition. r²SCAN relaxed the best in a periodic bicrystal, whose boundaries are about 14 Å apart, and this is the lowest that ended soundly, or the simplest that ties with it. It was then set between two perfect crystals at r²SCAN's lattice, which were held at the offset of that bicrystal's grains, and r²SCAN relaxed the 20 Å between them again, in a slab with about 7 Å or more of each.", "tests": "On 15 ordered grain boundaries in 11 conductors, 25 Å of each crystal in the slab changed the resistance by at most 0.5%. Relaxing a region about 10 Å thicker around each of those boundaries changed its resistance by at most 2%. As a second code, SIESTA with TBtrans repeated 200 of our smaller ordered boundaries in PBEsol, on the same structures and by the same formula. Of those, 95 had a guest, and 183 were drawn at random. It gave no result on 2 more. Our DFT code's whole resistance differed from SIESTA's by a median 1.3%, and by at most 20%.", "lab_check": "We found no usable measurement of the resistance of a boundary or fault in such a compound. On elemental metals' clean boundaries this method missed its lab check, as in earlier studies, since real polycrystals resisted up to several times as much.", "doubts": ["Some of these results are doubtful; see the notes after them."], "results": {"r²SCAN": {"specific_resistance_fOhm_m2": 1.11, "conductance_per_fOhm_m2": 0.527, "perfect_crystal's_ballistic_conductance_per_fOhm_m2": {"lower grain": 1.28, "upper grain": 1.26}, "percent_of_channels_reflected": {"lower grain": 58.8, "upper grain": 58.1}, "percent_that_must_reflect_for_want_of_a_channel_at_the_same_wavevector_of_this_cell": {"lower grain": 11.0, "upper grain": 9.0}, "program's_estimate_of_the_k_sum's_error_in_the_conductance_percent": 0.7}, "PBEsol": {"specific_resistance_fOhm_m2": 1.06, "conductance_per_fOhm_m2": 0.5394, "perfect_crystal's_ballistic_conductance_per_fOhm_m2": {"lower grain": 1.28, "upper grain": 1.26}, "percent_of_channels_reflected": {"lower grain": 57.7, "upper grain": 57.1}, "percent_that_must_reflect_for_want_of_a_channel_at_the_same_wavevector_of_this_cell": {"lower grain": 11.0, "upper grain": 9.0}, "program's_estimate_of_the_k_sum's_error_in_the_conductance_percent": 0.7}, "LAK": {"specific_resistance_fOhm_m2": 1.14, "conductance_per_fOhm_m2": 0.5196, "perfect_crystal's_ballistic_conductance_per_fOhm_m2": {"lower grain": 1.28, "upper grain": 1.26}, "percent_of_channels_reflected": {"lower grain": 59.5, "upper grain": 58.8}, "percent_that_must_reflect_for_want_of_a_channel_at_the_same_wavevector_of_this_cell": {"lower grain": 11.0, "upper grain": 9.0}, "program's_estimate_of_the_k_sum's_error_in_the_conductance_percent": 0.7}}, "range_across_methods_as_percent_of_their_mean": 6.7, "resistivity_that_one_such_boundary_across_a_line_every_10_nm_would_add_uOhm_cm": {"r²SCAN": 11.1, "PBEsol": 10.6, "LAK": 11.4}, "copper_calculated_likewise": {"boundary": "Σ5 (210)[001] symmetric tilt boundary", "specific_resistance_fOhm_m2": {"r²SCAN": 0.142, "PBEsol": 0.14, "LAK": 0.146}, "this_boundary's_over_that": {"r²SCAN": 7.8, "PBEsol": 7.6, "LAK": 7.8}}, "the_boundary": {"about": "In r²SCAN, for the clean boundary in the periodic bicrystal. A bond joins unlike atoms within 2.64 Å. An atom is disturbed if its neighbours lie, as a root mean square, over a tenth of the shortest bond from their places in either grain.", "lattice_constants_A": [4.232, 4.232, 4.232], "energy_J_m2": 1.471, "excess_volume_A3_per_A2": 0.36, "repeat's_area_A2": 51.4, "the_boundary's_plane_is": "no mirror or glide plane", "disturbed_atoms_per_nm2": 50.5, "net_bonds_missing_per_nm2": 11.7, "shortest_distances_A": {"bicrystal": {"N–N": 2.57, "N–Ti": 1.96, "Ti–Ti": 2.88}, "bulk": {"N–N": 2.99, "N–Ti": 2.12, "Ti–Ti": 2.99}}}, "its_electrons": {"method": "r²SCAN", "percent_reflected_at_0.15_eV_below_the_Fermi_level_at_it_and_0.15_eV_above": [59, 59, 57], "least_and_most_Bader_charge_e": {"between_the_crystals": {"N": [-1.86, -1.6], "Ti": [1.47, 1.99]}, "in_the_lower_crystal": {"N": -1.83, "Ti": 1.83}}}, "structure": {"repeat_in_the_plane_A": [[2.9926, 0.0, 0.0], [0.0, 17.1912, 0.0]], "lower_crystal": {"fills_the_heights_below_A": 4.461, "vectors_A": [[-2.9926, 0.0, 0.0], [0.0, -17.1912, 0.0], [1.4963, 6.5118, 0.3684]], "atoms_A": [["Ti", 0.748, 6.903, 3.908], ["N", 0.748, 5.34, 7.224]]}, "atoms_between_A": [["N", 2.244, 11.325, 4.64], ["Ti", 0.748, 2.737, 4.646], ["N", 0.748, 0.652, 5.002], ["Ti", 2.244, 9.237, 5.017], ["N", 2.244, 7.161, 5.38], ["Ti", 0.748, 15.755, 5.363], ["N", 0.748, 13.669, 5.737], ["Ti", 2.244, 5.086, 5.738], ["N", 2.244, 3.0, 6.111], ["Ti", 0.748, 11.58, 6.097], ["N", 0.748, 9.504, 6.487], ["Ti", 2.244, 0.908, 6.47], ["N", 2.244, 16.014, 6.837], ["Ti", 0.748, 7.426, 6.859], ["N", 0.748, 5.345, 7.234], ["Ti", 2.244, 13.928, 7.197], ["N", 2.244, 11.849, 7.59], ["Ti", 0.748, 3.26, 7.591], ["Ti", 2.244, 9.767, 7.953], ["N", 0.748, 1.173, 7.942], ["Ti", 0.748, 16.28, 8.304], ["N", 2.244, 7.691, 8.345], ["N", 0.748, 14.189, 8.681], ["Ti", 2.244, 5.61, 8.715], ["N", 2.244, 3.519, 9.054], ["Ti", 0.748, 12.108, 9.076], ["Ti", 2.244, 1.434, 9.408], ["N", 0.748, 10.027, 9.428], ["N", 2.244, 16.531, 9.78], ["Ti", 0.748, 7.964, 9.834], ["Ti", 2.244, 14.446, 10.159], ["N", 0.748, 5.876, 10.183], ["Ti", 0.748, 3.778, 10.508], ["N", 2.244, 12.375, 10.544], ["N", 0.748, 1.676, 10.884], ["Ti", 2.244, 10.316, 10.925], ["Ti", 0.748, 16.771, 11.248], ["N", 2.244, 8.236, 11.339], ["N", 0.748, 14.729, 11.587], ["Ti", 2.244, 6.123, 11.66], ["Ti", 0.748, 12.6, 11.976], ["N", 2.244, 4.017, 12.001], ["N", 0.748, 10.581, 12.315], ["Ti", 2.244, 1.918, 12.344], ["N", 2.244, 17.023, 12.682], ["Ti", 0.748, 8.683, 12.819], ["Ti", 2.244, 14.874, 13.116], ["N", 0.748, 6.339, 13.147], ["Ti", 0.748, 4.237, 13.502], ["N", 0.748, 2.152, 13.782], ["N", 0.748, 13.468, 13.884], ["N", 2.244, 8.558, 14.196], ["Ti", 0.748, 0.024, 14.207], ["Ti", 2.244, 6.617, 14.496], ["Ti", 2.244, 12.178, 14.7], ["N", 2.244, 4.461, 14.889], ["N", 2.244, 15.854, 15.0], ["Ti", 2.244, 2.334, 15.302], ["N", 0.748, 10.938, 15.372], ["Ti", 0.748, 14.54, 15.659], ["Ti", 2.244, 9.535, 15.943], ["N", 0.748, 1.004, 16.105], ["Ti", 0.748, 4.661, 16.382], ["N", 2.244, 13.242, 16.417], ["N", 0.748, 8.366, 16.807], ["Ti", 2.244, 16.898, 16.799], ["N", 2.244, 3.343, 17.2], ["Ti", 0.748, 11.941, 17.223], ["Ti", 2.244, 7.084, 17.529], ["N", 0.748, 15.605, 17.533], ["Ti", 0.748, 2.061, 17.903], ["N", 2.244, 10.658, 17.905], ["N", 0.748, 5.73, 18.216], ["Ti", 2.244, 14.298, 18.277], ["Ti", 0.748, 9.383, 18.638], ["N", 2.244, 0.762, 18.636], ["Ti", 2.244, 4.433, 18.96], ["N", 0.748, 13.008, 19.031], ["N", 2.244, 8.065, 19.357], ["Ti", 0.748, 16.66, 19.401], ["N", 0.748, 3.126, 19.732], ["Ti", 2.244, 11.716, 19.764], ["Ti", 0.748, 6.753, 20.078], ["N", 2.244, 15.347, 20.11], ["N", 0.748, 10.411, 20.497], ["Ti", 2.244, 1.809, 20.482], ["N", 2.244, 5.458, 20.83], ["Ti", 0.748, 14.056, 20.854], ["Ti", 2.244, 9.101, 21.222], ["N", 0.748, 0.511, 21.222], ["Ti", 0.748, 4.159, 21.581], ["N", 2.244, 12.751, 21.597], ["N", 0.748, 7.793, 21.941], ["Ti", 2.244, 16.399, 21.948], ["N", 2.244, 2.859, 22.316], ["Ti", 0.748, 11.45, 22.34], ["N", 0.748, 15.1, 22.696], ["Ti", 2.244, 6.505, 22.697], ["N", 2.244, 10.142, 23.058], ["Ti", 0.748, 1.554, 23.047], ["N", 0.748, 5.199, 23.421], ["Ti", 2.244, 13.791, 23.43], ["N", 2.244, 0.251, 23.793], ["Ti", 0.748, 8.842, 23.793], ["N", 0.748, 12.494, 24.171], ["Ti", 2.244, 3.902, 24.157], ["N", 2.244, 7.546, 24.538], ["Ti", 0.748, 16.141, 24.536]], "upper_crystal": {"fills_the_heights_above_A": 24.715, "vectors_A": [[2.9926, 0.0, 0.0], [0.0, 17.1912, 0.0], [-1.4963, -4.949, 0.3684]], "atoms_A": [["Ti", 2.244, 14.316, 18.268], ["N", 2.244, 12.753, 21.584]]}}, "notes_on_the_results": {"doubts": ["In the transmission's longer slab r²SCAN leaves a force of 0.24 eV/Å on a relaxed atom."]}, "run_times": ["r²SCAN relaxation between two leads, in our DFT code (184 atoms): 21 s on one H100.", "r²SCAN transmission in our DFT code (272 atoms): 140 s on one H100.", "PBEsol transmission in our DFT code (272 atoms): 131 s on one H100.", "LAK transmission in our DFT code (272 atoms): 155 s on one H100."]}